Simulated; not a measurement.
{"material": "amorphous La₀.₉Ti₀.₁O₁.₅₅ on SiGe", "family": "amorphous insulators on silicon, germanium and other cubic channels", "design": {"channel": "SiGe", "host": "La", "guest": "Ti", "share": 0.1, "nitrogen": 0}, "what": "band alignment of amorphous La₀.₉Ti₀.₁O₁.₅₅ and SiGe(001), as the mean of 10 stacks", "method": "A stack is periodic, with two abrupt interfaces on SiGe(001), and has no native oxide, interlayer, hydrogen or fixed charge. The insulator has just enough extra anions to take the electrons of the faces' cut bonds. The channel is an unstrained, ordered cell of eight atoms, and not a random alloy. The insulator was melted and quenched between the faces by the learned potential PET-MAD, with every mass set to 25 u, under restraints that keep the channel whole, its back bonds free of anions, the anions apart and the film unpolarised. Then r²SCAN relaxed it for up to about eight steps at one k-point, with the channel's inner planes held, and lined up the two sides by the potentials at their atoms. The insulator's edges are medians over 6 cells of the glass alone, which PET-MAD quenched and r²SCAN relaxed. They are from PBE0 with 1/ε∞ of exact exchange, in one snapshot of PET-MAD's zero-point and 300 K vibrations. The channel's edges are HSE06's at r²SCAN's lattice, with the valence edge raised as spin–orbit coupling raises r²SCAN's. The code is our DFT code, but for the channel's lattice and spin–orbit shift and the glass's ε∞, which are VASP's. The optical permittivity is from r²SCAN in VASP.", "check_against_measurements": {"summary": "This method failed its check, against internal photoemission from one group on 12 channels and photoemission from seven groups on silicon. Between channels, a change in the insulator's conduction edge over the channel's valence edge was 0.68 eV off (root mean square), where 0.5 was allowed and predicting no change gives 0.70. A change of insulator was 0.69 eV off for electrons, against 0.64, and 0.87 for holes, against 0.92. Without silica, both were about twice as far off as predicting no change. Against internal photoemission, the conduction edges of insulators other than silica lay 0.5 eV too low on silicon, on average, and 0.5 eV too high on germanium. Barriers for holes were 0.7 eV too high on average, and Al₂O₃'s and HfO₂'s on silicon 0.9 to 2.3 eV too high. Nine of the alloy channels weren't compared, SiGe among them. The channel's gap, which the barrier for electrons subtracts, is unchecked, as are the density, the permittivity and the bonds.", "properties": {}}, "caveats": ["The potential feels no long-range field, and it sets where the ions near the interface end up, and so the interface's dipole. Melting eight pairs again in r²SCAN moved their mean barriers by up to 0.7 eV, and the standard errors leave that out.", "A stack has a gap if r²SCAN gives it over 0.3 eV at its one k-point. The others are averaged in, and the mean is unsound if they are the majority.", "By our own rule, a cell is partly crystallised if its cations' strongest Bragg peak is over half a perfect crystal's. Glassy ones have 0.15 to 0.4 of it, and some lie between.", "The hybrid's gaps of these glasses can miss those of real films by about 2 eV either way. Silica's is 9.9 eV against a measured 8.9 (Afanas'ev and Stesmans, 2000)."], "percent_of_stacks_with_a_gap": 90.0, "channel_gap_ev": 0.881, "values": {"electron_barrier_ev": 2.375, "hole_barrier_ev": 1.857, "insulator_gap_ev": 5.113, "density_g_cm3": 6.003, "optical_permittivity": 4.311}, "standard_errors_of_sampling": {"electron_barrier_ev": 0.162, "hole_barrier_ev": 0.149, "insulator_gap_ev": 0.123, "density_g_cm3": 0.082, "optical_permittivity": 0.052}, "standard_deviation_between_stacks_ev": 0.442, "with_the_glass_edges_from": {"r2scan": {"electron_barrier_ev": 1.814, "hole_barrier_ev": 1.086}, "hse06": {"electron_barrier_ev": 2.121, "hole_barrier_ev": 1.749}, "dielectric_dependent_pbe0_at_rest": {"electron_barrier_ev": 2.404, "hole_barrier_ev": 2.03}}, "partly_crystallised_but_counted_with_the_rest": {"stacks": "1 of 10", "cells_of_the_glass": "3 of 6"}, "definitions": "The barrier for holes is the channel's valence edge less the insulator's, and that for electrons is the insulator's conduction edge less the channel's. By our own rule, the glass's valence edge passes over one filled level for every 20 anions, which in oxides usually puts it 0.2 to 0.7 eV under the highest, and with nitrogen can put it further. Its conduction edge passes over up to as many empty levels that are spread over fewer than ten atoms.", "run_times": ["r²SCAN and HSE06 on the channel's crystal in our DFT code (8 atoms): 40 s on 16 vCPUs (AMD EPYC).", "melt, quench and vibrations of the glass with PET-MAD, 6 runs (92 atoms): 1,781 to 1,910 s each on 4 vCPUs (AMD EPYC).", "r²SCAN relaxation of the glass in our DFT code, 6 runs (92 atoms): 167 to 620 s each on 16 vCPUs (AMD EPYC).", "levels of the glass in our DFT code, once with HSE06 and twice with dielectric-dependent PBE0, 6 runs (92 atoms): 241 to 458 s each on 16 vCPUs (AMD EPYC, Intel Xeon).", "melt and quench of the insulator on the channel with PET-MAD, 10 runs (211 atoms): 438 to 1,113 s each on 16 vCPUs (AMD EPYC, Intel Xeon).", "r²SCAN relaxation of the stack in our DFT code, 10 runs (211 atoms): 295 to 968 s each on 16 vCPUs (Intel Xeon)."]}